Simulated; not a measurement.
{"formula": "Li2CuO2", "space_group": "Immm", "property": "magnetic ground state among collinear orders", "method": {"name": "r²SCAN", "program": "our DFT code", "known_error": "On insulators without a U in our tests, it told rightly whether a magnet has a net moment or is an antiferromagnet in 124 of 135, missed measured ordered moments by 0.4 μB on average, and gave an order to 9 of 22 that really have none. Its competing phases and elements may have used one too. Put on one zero, their energies agreed within 0.13 meV per atom in nine of ten, but about one magnetic run in fifty ended in another state."}, "notes": ["The moments are spins alone, and a site's is that within a sphere whose radius is about 0.4 of its atom's shortest bond."], "caution": "Some of these results are doubtful; see the notes after them.", "structure": {"cell": {"a": 2.859, "b": 3.661, "c": 9.255}, "sites": [["Li", "4i", 0, 0, 0.289], ["Cu", "2a", 0, 0, 0], ["O", "4j", 0.5, 0, 0.1435]], "relaxed_in": "r²SCAN", "starting_structure": "a measured one from the Crystallography Open Database"}, "values": {"magnetic_order": "antiferromagnetic", "kind_of_order_is_decided_in_this_method": true, "net_moment_μB_per_formula_unit": 0.0, "site_moments_μB": {"Cu": [0.64, -0.64], "O": [0.17, -0.17]}, "list_of_orders": [{"order": "the ground state's order (spins opposed in none of the Cu–Cu pairs at 2.86 Å, none at 3.66 Å and all at 5.18 Å)", "energy_meV_per_magnetic_atom": -4.2}, {"order": "spins opposed in none of the Cu–Cu pairs at 2.86 Å, half at 3.66 Å and 3/4 at 5.18 Å", "energy_meV_per_magnetic_atom": -3.9}, {"order": "spins opposed in none of the Cu–Cu pairs at 2.86 Å, all at 3.66 Å and half at 5.18 Å", "energy_meV_per_magnetic_atom": -3.6}, {"order": "spins opposed in half of the Cu–Cu pairs at 2.86 Å, none at 3.66 Å and 1/4 at 5.18 Å", "energy_meV_per_magnetic_atom": -2.6}, {"order": "parallel spins", "energy_meV_per_magnetic_atom": 0}, {"order": "spins opposed in all of the Cu–Cu pairs at 2.86 Å, all at 3.66 Å and half at 5.18 Å", "energy_meV_per_magnetic_atom": 11.7}]}, "measured": ["The measured magnetic order is antiferromagnetic, in ferromagnetic layers that alternate along the 9.4 Å axis, by neutron diffraction, on a powder, at low temperature (quoted by Zoghlin et al., arXiv:2303.15639, 2023).", "The measured ordered moment of its Cu atoms is 0.96 μB, with the whole moment ascribed to copper, at 1.5 K, by neutron diffraction, on a powder (quoted by Chung et al., arXiv:cond-mat/0308209, 2003).", "The measured ordered moment of its O atoms is 0.11 μB, at 2 K, by neutron diffraction, on a single crystal (Chung et al., arXiv:cond-mat/0308209, 2003).", "A real order can be non-collinear, or repeat over a longer distance than any of the few arrangements that are calculated.", "An ordered moment that is measured by neutrons includes the orbital part, and in an antiferromagnet is lowered by zero-point fluctuations of the spins, while a calculated one is the spin within a sphere.", "Measured: saturation moment per atom 0.198 μB (single crystal, in a saturating field, 1.45 K, pulsed-field magnetization to 60 T)."], "ground_state": {"method": "r²SCAN", "program": "our DFT code", "energy_above_hull_meV_per_atom": 0}, "notes_on_the_results": {"notes": ["By their coarse meshes of k-points, the list's energies can be several meV off.", "An estimate puts this formula's other structure higher. It rests on a stored DFT result in VASP's r²SCAN+rVV10, shifted by a fit to the scale of our DFT code's r²SCAN. Only the shift depends on a structure that a learned potential relaxed.", "Spins are parallel out to 4.65 Å, and opposed in all of the Cu–Cu pairs at 5.18 Å and in none at 5.72 Å. The spins form alternating (001) layers, 4.6 Å apart.", "This is the lowest state found from 11 collinear starts. The list's distances and energies, per Cu, are from rougher runs with fewer k-points, on the structure relaxed from parallel spins. With the full k-points, and relaxed only where that promised a gain, this state lies 4.2 meV per Cu below parallel spins. Relaxing this order promised next to no gain, so its structure is the one to which the parallel start relaxed. The list leaves out further states, from −2.2 up.", "Without a U, the gap in r²SCAN of a compound with moments on an open d shell can be several times too narrow."]}}